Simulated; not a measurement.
{"material": "amorphous Al₀.₉Pr₀.₁O₁.₅ on GaN", "family": "amorphous insulators on GaN and silicon carbide", "design": {"channel": "GaN", "host": "Al", "guest": "Pr", "share": 0.1, "nitrogen": 0}, "what": "one periodic stack of amorphous Al₀.₉Pr₀.₁O₁.₅ and GaN(0001), with two interfaces", "formula": "Al45Ga120Pr5H18N120O84", "method": "Quenched from the melt with the learned potential PET-MAD, and partly relaxed in r²SCAN (our DFT code) with the channel's inner planes held. The barriers use this stack's line-up, HSE06 edges for the channel, and dielectric-dependent PBE0 edges for the vibrating glass. The channel is two mirrored halves, whose backs are capped with hydrogen and face each other across a gap.", "check_against_measurements": {"summary": "Barriers for holes were compared with 18 photoemission values from three groups, mostly of simple oxides on GaN. A change of insulator within one group's values was 0.63 eV off, against 1.03 eV for predicting no change, but among the metal oxides alone it was hardly better than predicting no change. Barriers for electrons failed the same check (1.6 eV off, no better than no change), and oxynitrides, the interface's own dipole and the other properties are unchecked.", "properties": {"barrier for holes": {"bar": "missed, with an error in a change of 0.63 eV, where 0.5 was allowed and predicting no change gives 1.03", "least_change_taken_as_resolved": "0.65 eV"}}, "failed": {"barrier for electrons": "an error in a change of 1.63 eV, against a bar of 0.50 and 1.60 for predicting no change"}}, "known_limit": "Against 12 measured cases on GaN and SiC, ten of this method's conduction edges were within about 0.8 eV, as often high as low. MgO's was about 3 eV too low, and that of an oxide of Al and Ti 1.5 eV too high. So a change in the barrier for electrons between insulators was no better than predicting none. Where our DFT code holds a lanthanide's 4f shell in the core, it uses pslibrary's PAW files with an added f projector. That projector was set by agreement with VASP, so a repeat in VASP isn't wholly independent.", "caveats": ["The learned potential treated Pr as La. DFT has Pr with its 4f shell in the core, so the edges leave out any 4f levels.", "By our own rule, a cell is partly crystallised if its cations' strongest Bragg peak is over half a perfect crystal's. Glassy ones have 0.15 to 0.4 of it, and some lie between.", "The hybrid's gaps of these glasses can miss those of real films by about 2 eV either way. Silica's is 9.9 eV against a measured 8.9 (Afanas'ev and Stesmans, 2000), and MgO's barriers on GaN are 2.3 eV for holes and 0.1 for electrons, against a measured 1.2 and 2.8 (Supardan and colleagues, 2019)."], "against_photoemission": "This very pair wasn't compared. In the check's Al₂O₃ on GaN, the insulator's conduction edge over the channel's valence edge is 0.13 eV above the median of 3 series of measurements (whose values span 0.8 eV), and the barrier for holes is within 0.1 eV of the median of 2 series of measurements (whose values span 0.8 eV). This design may miss by another amount.", "quench_ps": 13.8, "partly_crystallised": false, "strongest_bragg_peak_of_the_cations": 0.29, "barriers_ev": {"electrons": 2.618, "holes": 1.216}, "r2scan_gap_at_one_k_point_ev": 2.136, "largest_force_left_ev_angstrom": 0.079, "structure_from_learned_potential": {"lattice_angstrom": [[9.567, 5.524, 0.0], [-9.567, 5.524, 0.0], [0.0, 0.0, 46.401]], "sites_fractional": [["Ga", 0.9952, 0.4938, 0.6056], ["Ga", 0.1689, 0.8296, 0.6026], ["Ga", 0.0025, 0.9958, 0.604], ["Ga", 0.1621, 0.3346, 0.6068], ["Ga", 0.3315, 0.6608, 0.6021], ["Ga", 0.3349, 0.1669, 0.6055], ["Ga", 0.4902, 0.4934, 0.6074], ["Ga", 0.6705, 0.8274, 0.6033], ["Ga", 0.503, 0.996, 0.6037], ["Ga", 0.662, 0.3336, 0.6046], ["Ga", 0.8319, 0.6584, 0.603], ["Ga", 0.8335, 0.1651, 0.6028], ["N", 0.1623, 0.6603, 0.5907], ["N", 0.3372, 0.999, 0.5905], ["N", 0.1659, 0.1675, 0.5925], ["N", 0.3274, 0.4945, 0.5899], ["N", 0.503, 0.8295, 0.5906], ["N", 0.4956, 0.332, 0.5909], ["N", 0.6624, 0.6582, 0.5914], ["N", 0.8358, 0.9974, 0.5904], ["N", 0.6646, 0.1652, 0.5912], ["N", 0.8317, 0.4943, 0.5899], ["N", 0.0007, 0.8285, 0.59], ["N", 0.9973, 0.3307, 0.5904], ["Ga", 0.1653, 0.6651, 0.5485], ["Ga", 0.3342, 0.0007, 0.5485], ["Ga", 0.1669, 0.1678, 0.5495], ["Ga", 0.3328, 0.4983, 0.5486], ["Ga", 0.5004, 0.8329, 0.5483], ["Ga", 0.4994, 0.3337, 0.5491], ["Ga", 0.6652, 0.6646, 0.549], ["Ga", 0.8339, 0.9998, 0.5483], ["Ga", 0.6664, 0.167, 0.5487], ["Ga", 0.8335, 0.499, 0.5484], ["Ga", 0.9999, 0.8327, 0.5482], ["Ga", 0.0008, 0.3338, 0.5487], ["N", 0.0, 0.5, 0.5349], ["N", 0.1667, 0.8333, 0.5349], ["N", 0.0, 0.0, 0.5349], ["N", 0.1667, 0.3333, 0.5349], ["N", 0.3333, 0.6667, 0.5349], ["N", 0.3333, 0.1667, 0.5349], ["N", 0.5, 0.5, 0.5349], ["N", 0.6667, 0.8333, 0.5349], ["N", 0.5, 0.0, 0.5349], ["N", 0.6667, 0.3333, 0.5349], ["N", 0.8333, 0.6667, 0.5349], ["N", 0.8333, 0.1667, 0.5349], ["Ga", 0.0, 0.5, 0.4927], ["Ga", 0.1667, 0.8333, 0.4927], ["Ga", 0.0, 0.0, 0.4927], ["Ga", 0.1667, 0.3333, 0.4927], ["Ga", 0.3333, 0.6667, 0.4927], ["Ga", 0.3333, 0.1667, 0.4927], ["Ga", 0.5, 0.5, 0.4927], ["Ga", 0.6667, 0.8333, 0.4927], ["Ga", 0.5, 0.0, 0.4927], ["Ga", 0.6667, 0.3333, 0.4927], ["Ga", 0.8333, 0.6667, 0.4927], ["Ga", 0.8333, 0.1667, 0.4927], ["N", 0.1667, 0.6667, 0.4789], ["N", 0.3333, 1.0, 0.4789], ["N", 0.1667, 0.1667, 0.4789], ["N", 0.3333, 0.5, 0.4789], ["N", 0.5, 0.8333, 0.4789], ["N", 0.5, 0.3333, 0.4789], ["N", 0.6667, 0.6667, 0.4789], ["N", 0.8333, 1.0, 0.4789], ["N", 0.6667, 0.1667, 0.4789], ["N", 0.8333, 0.5, 0.4789], ["N", 0.0, 0.8333, 0.4789], ["N", 1.0, 0.3333, 0.4789], ["Ga", 0.1667, 0.6667, 0.4368], ["Ga", 0.3333, 1.0, 0.4368], ["Ga", 0.1667, 0.1667, 0.4368], ["Ga", 0.3333, 0.5, 0.4368], ["Ga", 0.5, 0.8333, 0.4368], ["Ga", 0.5, 0.3333, 0.4368], ["Ga", 0.6667, 0.6667, 0.4368], ["Ga", 0.8333, 1.0, 0.4368], ["Ga", 0.6667, 0.1667, 0.4368], ["Ga", 0.8333, 0.5, 0.4368], ["Ga", 0.0, 0.8333, 0.4368], ["Ga", 1.0, 0.3333, 0.4368], ["N", 0.0, 0.5, 0.423], ["N", 0.1667, 0.8333, 0.423], ["N", 0.0, 0.0, 0.423], ["N", 0.1667, 0.3333, 0.423], ["N", 0.3333, 0.6667, 0.423], ["N", 0.3333, 0.1667, 0.423], ["N", 0.5, 0.5, 0.423], ["N", 0.6667, 0.8333, 0.423], ["N", 0.5, 0.0, 0.423], ["N", 0.6667, 0.3333, 0.423], ["N", 0.8333, 0.6667, 0.423], ["N", 0.8333, 0.1667, 0.423], ["Ga", 0.0, 0.5, 0.3808], ["Ga", 0.1667, 0.8333, 0.3808], ["Ga", 0.0, 0.0, 0.3808], ["Ga", 0.1667, 0.3333, 0.3808], ["Ga", 0.3333, 0.6667, 0.3808], ["Ga", 0.3333, 0.1667, 0.3808], ["Ga", 0.5, 0.5, 0.3808], ["Ga", 0.6667, 0.8333, 0.3808], ["Ga", 0.5, 0.0, 0.3808], ["Ga", 0.6667, 0.3333, 0.3808], ["Ga", 0.8333, 0.6667, 0.3808], ["Ga", 0.8333, 0.1667, 0.3808], ["N", 0.1667, 0.6667, 0.367], ["N", 0.3333, 1.0, 0.367], ["N", 0.1667, 0.1667, 0.367], ["N", 0.3333, 0.5, 0.367], ["N", 0.5, 0.8333, 0.367], ["N", 0.5, 0.3333, 0.367], ["N", 0.6667, 0.6667, 0.367], ["N", 0.8333, 1.0, 0.367], ["N", 0.6667, 0.1667, 0.367], ["N", 0.8333, 0.5, 0.367], ["N", 0.0, 0.8333, 0.367], ["N", 1.0, 0.3333, 0.367], ["H", 0.3333, 1.0, 0.345], ["H", 0.1667, 0.1667, 0.345], ["H", 0.3333, 0.5, 0.345], ["H", 0.5, 0.8333, 0.345], ["H", 0.6667, 0.6667, 0.345], ["H", 0.6667, 0.1667, 0.345], ["H", 0.8333, 0.5, 0.345], ["H", 0.0, 0.8333, 0.345], ["H", 1.0, 0.3333, 0.345], ["Ga", 0.9976, 0.5002, 0.001], ["Ga", 0.1683, 0.8359, 0.0029], ["Ga", 0.0033, 0.0029, 0.0005], ["Ga", 0.1631, 0.3268, 0.9971], ["Ga", 0.3309, 0.6679, 0.9988], ["Ga", 0.3344, 0.17, 0.9999], ["Ga", 0.504, 0.502, 0.999], ["Ga", 0.667, 0.8345, 0.999], ["Ga", 0.5014, 0.0014, 0.0031], ["Ga", 0.6661, 0.3324, 0.0006], ["Ga", 0.8347, 0.6695, 0.0012], ["Ga", 0.8376, 0.1667, 0.0012], ["N", 0.1655, 0.6659, 0.0142], ["N", 0.3341, 0.0042, 0.0148], ["N", 0.1689, 0.1686, 0.0143], ["N", 0.3327, 0.4992, 0.0104], ["N", 0.4987, 0.8299, 0.0139], ["N", 0.5023, 0.336, 0.0139], ["N", 0.6667, 0.6677, 0.0136], ["N", 0.8337, 0.9975, 0.014], ["N", 0.67, 0.1691, 0.0143], ["N", 0.8313, 0.5005, 0.0137], ["N", 0.0005, 0.8334, 0.0149], ["N", 0.0034, 0.3368, 0.0138], ["Ga", 0.1669, 0.6663, 0.0563], ["Ga", 0.3334, 0.0014, 0.0566], ["Ga", 0.1671, 0.1673, 0.0559], ["Ga", 0.3328, 0.4993, 0.0546], ["Ga", 0.5, 0.8318, 0.056], ["Ga", 0.5003, 0.3339, 0.0559], ["Ga", 0.6665, 0.6669, 0.0558], ["Ga", 0.8333, 0.9992, 0.056], ["Ga", 0.6676, 0.1675, 0.0564], ["Ga", 0.8331, 0.5001, 0.0561], ["Ga", 0.9998, 0.8336, 0.0566], ["Ga", 0.0013, 0.3339, 0.0558], ["N", 0.0, 0.5, 0.0698], ["N", 0.1667, 0.8333, 0.0698], ["N", 0.0, 0.0, 0.0698], ["N", 0.1667, 0.3333, 0.0698], ["N", 0.3333, 0.6667, 0.0698], ["N", 0.3333, 0.1667, 0.0698], ["N", 0.5, 0.5, 0.0698], ["N", 0.6667, 0.8333, 0.0698], ["N", 0.5, 0.0, 0.0698], ["N", 0.6667, 0.3333, 0.0698], ["N", 0.8333, 0.6667, 0.0698], ["N", 0.8333, 0.1667, 0.0698], ["Ga", 0.0, 0.5, 0.1119], ["Ga", 0.1667, 0.8333, 0.1119], ["Ga", 0.0, 0.0, 0.1119], ["Ga", 0.1667, 0.3333, 0.1119], ["Ga", 0.3333, 0.6667, 0.1119], ["Ga", 0.3333, 0.1667, 0.1119], ["Ga", 0.5, 0.5, 0.1119], ["Ga", 0.6667, 0.8333, 0.1119], ["Ga", 0.5, 0.0, 0.1119], ["Ga", 0.6667, 0.3333, 0.1119], ["Ga", 0.8333, 0.6667, 0.1119], ["Ga", 0.8333, 0.1667, 0.1119], ["N", 0.1667, 0.6667, 0.1257], ["N", 0.3333, 1.0, 0.1257], ["N", 0.1667, 0.1667, 0.1257], ["N", 0.3333, 0.5, 0.1257], ["N", 0.5, 0.8333, 0.1257], ["N", 0.5, 0.3333, 0.1257], ["N", 0.6667, 0.6667, 0.1257], ["N", 0.8333, 1.0, 0.1257], ["N", 0.6667, 0.1667, 0.1257], ["N", 0.8333, 0.5, 0.1257], ["N", 0.0, 0.8333, 0.1257], ["N", 1.0, 0.3333, 0.1257], ["Ga", 0.1667, 0.6667, 0.1679], ["Ga", 0.3333, 1.0, 0.1679], ["Ga", 0.1667, 0.1667, 0.1679], ["Ga", 0.3333, 0.5, 0.1679], ["Ga", 0.5, 0.8333, 0.1679], ["Ga", 0.5, 0.3333, 0.1679], ["Ga", 0.6667, 0.6667, 0.1679], ["Ga", 0.8333, 1.0, 0.1679], ["Ga", 0.6667, 0.1667, 0.1679], ["Ga", 0.8333, 0.5, 0.1679], ["Ga", 0.0, 0.8333, 0.1679], ["Ga", 1.0, 0.3333, 0.1679], ["N", 0.0, 0.5, 0.1817], ["N", 0.1667, 0.8333, 0.1817], ["N", 0.0, 0.0, 0.1817], ["N", 0.1667, 0.3333, 0.1817], ["N", 0.3333, 0.6667, 0.1817], ["N", 0.3333, 0.1667, 0.1817], ["N", 0.5, 0.5, 0.1817], ["N", 0.6667, 0.8333, 0.1817], ["N", 0.5, 0.0, 0.1817], ["N", 0.6667, 0.3333, 0.1817], ["N", 0.8333, 0.6667, 0.1817], ["N", 0.8333, 0.1667, 0.1817], ["Ga", 0.0, 0.5, 0.2239], ["Ga", 0.1667, 0.8333, 0.2239], ["Ga", 0.0, 0.0, 0.2239], ["Ga", 0.1667, 0.3333, 0.2239], ["Ga", 0.3333, 0.6667, 0.2239], ["Ga", 0.3333, 0.1667, 0.2239], ["Ga", 0.5, 0.5, 0.2239], ["Ga", 0.6667, 0.8333, 0.2239], ["Ga", 0.5, 0.0, 0.2239], ["Ga", 0.6667, 0.3333, 0.2239], ["Ga", 0.8333, 0.6667, 0.2239], ["Ga", 0.8333, 0.1667, 0.2239], ["N", 0.1667, 0.6667, 0.2377], ["N", 0.3333, 1.0, 0.2377], ["N", 0.1667, 0.1667, 0.2377], ["N", 0.3333, 0.5, 0.2377], ["N", 0.5, 0.8333, 0.2377], ["N", 0.5, 0.3333, 0.2377], ["N", 0.6667, 0.6667, 0.2377], ["N", 0.8333, 1.0, 0.2377], ["N", 0.6667, 0.1667, 0.2377], ["N", 0.8333, 0.5, 0.2377], ["N", 0.0, 0.8333, 0.2377], ["N", 1.0, 0.3333, 0.2377], ["H", 0.3333, 1.0, 0.2597], ["H", 0.1667, 0.1667, 0.2597], ["H", 0.3333, 0.5, 0.2597], ["H", 0.5, 0.8333, 0.2597], ["H", 0.6667, 0.6667, 0.2597], ["H", 0.6667, 0.1667, 0.2597], ["H", 0.8333, 0.5, 0.2597], ["H", 0.0, 0.8333, 0.2597], ["H", 1.0, 0.3333, 0.2597], ["O", 0.9187, 0.0118, 0.7996], ["O", 0.7588, 0.2265, 0.739], ["O", 0.2566, 0.9948, 0.8755], ["O", 0.3609, 0.2095, 0.9608], ["Al", 0.6846, 0.6834, 0.9447], ["Al", 0.015, 0.838, 0.9481], ["Al", 0.1411, 0.5896, 0.9384], ["O", 0.7707, 0.7355, 0.7416], ["Al", 0.9986, 0.6269, 0.7647], ["Al", 0.6964, 0.9927, 0.6578], ["Al", 0.5915, 0.6454, 0.7475], ["O", 0.5643, 0.7481, 0.7208], ["Al", 0.8088, 0.4767, 0.6619], ["Al", 0.5009, 0.2787, 0.803], ["Al", 0.7508, 0.8665, 0.7164], ["O", 0.4087, 0.9112, 0.9142], ["O", 0.3029, 0.9458, 0.7914], ["Al", 0.2559, 0.4068, 0.8409], ["O", 0.7602, 0.72, 0.831], ["O", 0.8459, 0.0161, 0.7389], ["Al", 0.4128, 0.9906, 0.8826], ["O", 0.0635, 0.7508, 0.7335], ["O", 0.3762, 0.0262, 0.7345], ["Al", 0.3862, 0.7046, 0.714], ["Al", 0.4328, 0.4731, 0.7878], ["Al", 0.8569, 0.3047, 0.8261], ["Pr", 0.0083, 0.4835, 0.8801], ["O", 0.4368, 0.894, 0.8549], ["O", 0.4659, 0.3045, 0.9078], ["O", 0.1146, 0.3015, 0.8161], ["Al", 0.3412, 0.818, 0.6569], ["O", 0.145, 0.0263, 0.8222], ["O", 0.2353, 0.5469, 0.8538], ["Al", 0.8207, 0.4118, 0.9383], ["O", 0.8474, 0.7014, 0.9606], ["O", 0.5681, 0.3123, 0.7157], ["Al", 0.988, 0.275, 0.9367], ["O", 0.1143, 0.443, 0.9197], ["O", 0.3254, 0.7394, 0.7461], ["O", 0.0556, 0.8918, 0.9127], ["Al", 0.95, 0.3141, 0.6647], ["Al", 0.1407, 0.9284, 0.7908], ["O", 0.0859, 0.538, 0.7758], ["O", 0.903, 0.4812, 0.832], ["Al", 0.5425, 0.8302, 0.795], ["Al", 0.2359, 0.8775, 0.7183], ["O", 0.5665, 0.1508, 0.8797], ["Al", 0.9763, 0.6649, 0.832], ["O", 0.3133, 0.5487, 0.6956], ["O", 0.9748, 0.1476, 0.9102], ["O", 0.1321, 0.2872, 0.9586], ["O", 0.8169, 0.5502, 0.6957], ["O", 0.8474, 0.1642, 0.9625], ["Al", 0.8054, 0.8923, 0.8273], ["O", 0.1052, 0.0039, 0.761], ["O", 0.3626, 0.7392, 0.8064], ["O", 0.9343, 0.7029, 0.868], ["O", 0.3234, 0.1376, 0.6446], ["O", 0.3518, 0.2746, 0.7879], ["Al", 0.305, 0.5046, 0.66], ["Al", 0.9805, 0.0569, 0.7637], ["Al", 0.8761, 0.6862, 0.7209], ["O", 0.9831, 0.253, 0.6963], ["Al", 0.3335, 0.8627, 0.9476], ["O", 0.3363, 0.819, 0.6942], ["O", 0.6517, 0.355, 0.6432], ["O", 0.2092, 0.8496, 0.6426], ["O", 0.4875, 0.9887, 0.9643], ["O", 0.4487, 0.2286, 0.8407], ["O", 0.2091, 0.2346, 0.8578], ["O", 0.8349, 0.6535, 0.6429], ["O", 0.473, 0.47, 0.7493], ["Al", 0.4402, 0.0174, 0.7681], ["O", 0.1709, 0.8411, 0.962], ["O", 0.6483, 0.4782, 0.8639], ["Al", 0.0832, 0.3596, 0.7811], ["O", 0.5486, 0.5125, 0.9584], ["O", 0.4317, 0.4988, 0.8286], ["O", 0.6852, 0.1632, 0.824], ["O", 0.9274, 0.0175, 0.8527], ["O", 0.1373, 0.3691, 0.6455], ["Al", 0.1778, 0.9852, 0.6579], ["Pr", 0.5179, 0.1783, 0.68], ["Al", 0.0555, 0.1252, 0.8264], ["O", 0.6613, 0.819, 0.9591], ["Al", 0.839, 0.1514, 0.7172], ["O", 0.8906, 0.2772, 0.79], ["O", 0.7863, 0.3175, 0.6853], ["O", 0.0358, 0.9941, 0.9622], ["Al", 0.7545, 0.384, 0.7208], ["O", 0.9526, 0.464, 0.6449], ["O", 0.6047, 0.4606, 0.8012], ["Al", 0.5463, 0.2988, 0.875], ["O", 0.5599, 0.1975, 0.779], ["O", 0.5514, 0.6867, 0.7816], ["O", 0.5823, 0.9816, 0.7741], ["Pr", 0.669, 0.0265, 0.9295], ["O", 0.8561, 0.8196, 0.6941], ["O", 0.8406, 0.524, 0.7473], ["Al", 0.5127, 0.3437, 0.9443], ["O", 0.0846, 0.2366, 0.7571], ["Al", 0.3011, 0.7247, 0.8421], ["Al", 0.7741, 0.6104, 0.8881], ["Pr", 0.1807, 0.1462, 0.924], ["O", 0.2053, 0.983, 0.6938], ["O", 0.7107, 0.0166, 0.8799], ["O", 0.9274, 0.2682, 0.8569], ["Al", 0.1045, 0.8094, 0.8858], ["O", 0.8424, 0.2879, 0.9192], ["O", 0.8268, 0.1552, 0.643], ["O", 0.6647, 0.3421, 0.9591], ["O", 0.0151, 0.7385, 0.796], ["O", 0.7178, 0.9973, 0.6945], ["Al", 0.8493, 0.8094, 0.6573], ["O", 0.7046, 0.6907, 0.9083], ["O", 0.7187, 0.8533, 0.6435], ["Pr", 0.3063, 0.2371, 0.7401], ["O", 0.5198, 0.9639, 0.6458], ["O", 0.2753, 0.4819, 0.7799], ["O", 0.0128, 0.953, 0.6436], ["Al", 0.2709, 0.1175, 0.8485], ["O", 0.2969, 0.6893, 0.9588], ["O", 0.8195, 0.5092, 0.9096], ["O", 0.6501, 0.9005, 0.8254], ["O", 0.9817, 0.5071, 0.9602], ["O", 0.1484, 0.7345, 0.85], ["O", 0.1346, 0.6964, 0.9103], ["Al", 0.7118, 0.1737, 0.7771], ["Al", 0.6157, 0.5528, 0.8323], ["Al", 0.2702, 0.6355, 0.7762], ["O", 0.4359, 0.482, 0.6442], ["Al", 0.6207, 0.0196, 0.8484], ["Al", 0.8919, 0.118, 0.8769], ["O", 0.3266, 0.6662, 0.6422]]}, "structure_after_r2scan": {"lattice_angstrom": [[9.567, 5.524, 0.0], [-9.567, 5.524, 0.0], [0.0, 0.0, 46.401]], "sites_fractional": [["Ga", 0.996, 0.4942, 0.6056], ["Ga", 0.1696, 0.8301, 0.6035], ["Ga", 0.004, 0.997, 0.6044], ["Ga", 0.1627, 0.336, 0.607], ["Ga", 0.3326, 0.6618, 0.6026], ["Ga", 0.3351, 0.1673, 0.6053], ["Ga", 0.4902, 0.4934, 0.6076], ["Ga", 0.6715, 0.8278, 0.6037], ["Ga", 0.5036, 0.9967, 0.604], ["Ga", 0.6633, 0.3354, 0.6039], ["Ga", 0.833, 0.6596, 0.6031], ["Ga", 0.834, 0.1653, 0.603], ["N", 0.1633, 0.6614, 0.591], ["N", 0.3375, 0.9987, 0.5907], ["N", 0.1664, 0.1683, 0.5925], ["N", 0.3281, 0.4958, 0.5899], ["N", 0.5043, 0.8309, 0.5909], ["N", 0.4959, 0.3326, 0.5907], ["N", 0.6631, 0.6587, 0.5915], ["N", 0.837, 0.9979, 0.5906], ["N", 0.6651, 0.1658, 0.5913], ["N", 0.8334, 0.4961, 0.5897], ["N", 0.0022, 0.8298, 0.5903], ["N", 0.9974, 0.3311, 0.5904], ["Ga", 0.1654, 0.6654, 0.5488], ["Ga", 0.3342, 0.0005, 0.5487], ["Ga", 0.1669, 0.168, 0.5496], ["Ga", 0.3327, 0.4986, 0.5487], ["Ga", 0.5007, 0.8331, 0.5485], ["Ga", 0.4991, 0.3339, 0.549], ["Ga", 0.6651, 0.6644, 0.5492], ["Ga", 0.8343, 0.9999, 0.5485], ["Ga", 0.6663, 0.167, 0.5488], ["Ga", 0.8338, 0.4995, 0.5484], ["Ga", 0.0003, 0.8329, 0.5484], ["Ga", 0.0007, 0.3339, 0.5488], ["N", 0.0, 0.5, 0.5349], ["N", 0.1667, 0.8333, 0.5349], ["N", 0.0, 0.0, 0.5349], ["N", 0.1667, 0.3333, 0.5349], ["N", 0.3333, 0.6667, 0.5349], ["N", 0.3333, 0.1667, 0.5349], ["N", 0.5, 0.5, 0.5349], ["N", 0.6667, 0.8333, 0.5349], ["N", 0.5, 0.0, 0.5349], ["N", 0.6667, 0.3333, 0.5349], ["N", 0.8333, 0.6667, 0.5349], ["N", 0.8333, 0.1667, 0.5349], ["Ga", 0.0, 0.5, 0.4927], ["Ga", 0.1667, 0.8333, 0.4927], ["Ga", 0.0, 0.0, 0.4927], ["Ga", 0.1667, 0.3333, 0.4927], ["Ga", 0.3333, 0.6667, 0.4927], ["Ga", 0.3333, 0.1667, 0.4927], ["Ga", 0.5, 0.5, 0.4927], ["Ga", 0.6667, 0.8333, 0.4927], ["Ga", 0.5, 0.0, 0.4927], ["Ga", 0.6667, 0.3333, 0.4927], ["Ga", 0.8333, 0.6667, 0.4927], ["Ga", 0.8333, 0.1667, 0.4927], ["N", 0.1667, 0.6667, 0.4789], ["N", 0.3333, 1.0, 0.4789], ["N", 0.1667, 0.1667, 0.4789], ["N", 0.3333, 0.5, 0.4789], ["N", 0.5, 0.8333, 0.4789], ["N", 0.5, 0.3333, 0.4789], ["N", 0.6667, 0.6667, 0.4789], ["N", 0.8333, 1.0, 0.4789], ["N", 0.6667, 0.1667, 0.4789], ["N", 0.8333, 0.5, 0.4789], ["N", 0.0, 0.8333, 0.4789], ["N", 1.0, 0.3333, 0.4789], ["Ga", 0.1667, 0.6667, 0.4368], ["Ga", 0.3333, 1.0, 0.4368], ["Ga", 0.1667, 0.1667, 0.4368], ["Ga", 0.3333, 0.5, 0.4368], ["Ga", 0.5, 0.8333, 0.4368], ["Ga", 0.5, 0.3333, 0.4368], ["Ga", 0.6667, 0.6667, 0.4368], ["Ga", 0.8333, 1.0, 0.4368], ["Ga", 0.6667, 0.1667, 0.4368], ["Ga", 0.8333, 0.5, 0.4368], ["Ga", 0.0, 0.8333, 0.4368], ["Ga", 1.0, 0.3333, 0.4368], ["N", 0.0, 0.5, 0.423], ["N", 0.1667, 0.8333, 0.423], ["N", 0.0, 0.0, 0.423], ["N", 0.1667, 0.3333, 0.423], ["N", 0.3333, 0.6667, 0.423], ["N", 0.3333, 0.1667, 0.423], ["N", 0.5, 0.5, 0.423], ["N", 0.6667, 0.8333, 0.423], ["N", 0.5, 0.0, 0.423], ["N", 0.6667, 0.3333, 0.423], ["N", 0.8333, 0.6667, 0.423], ["N", 0.8333, 0.1667, 0.423], ["Ga", 0.0, 0.5, 0.3808], ["Ga", 0.1667, 0.8333, 0.3808], ["Ga", 0.0, 0.0, 0.3808], ["Ga", 0.1667, 0.3333, 0.3808], ["Ga", 0.3333, 0.6667, 0.3808], ["Ga", 0.3333, 0.1667, 0.3808], ["Ga", 0.5, 0.5, 0.3808], ["Ga", 0.6667, 0.8333, 0.3808], ["Ga", 0.5, 0.0, 0.3808], ["Ga", 0.6667, 0.3333, 0.3808], ["Ga", 0.8333, 0.6667, 0.3808], ["Ga", 0.8333, 0.1667, 0.3808], ["N", 0.1667, 0.6667, 0.367], ["N", 0.3333, 1.0, 0.367], ["N", 0.1667, 0.1667, 0.367], ["N", 0.3333, 0.5, 0.367], ["N", 0.5, 0.8333, 0.367], ["N", 0.5, 0.3333, 0.367], ["N", 0.6667, 0.6667, 0.367], ["N", 0.8333, 1.0, 0.367], ["N", 0.6667, 0.1667, 0.367], ["N", 0.8333, 0.5, 0.367], ["N", 0.0, 0.8333, 0.367], ["N", 1.0, 0.3333, 0.367], ["H", 0.3333, 1.0, 0.345], ["H", 0.1667, 0.1667, 0.345], ["H", 0.3333, 0.5, 0.345], ["H", 0.5, 0.8333, 0.345], ["H", 0.6667, 0.6667, 0.345], ["H", 0.6667, 0.1667, 0.345], ["H", 0.8333, 0.5, 0.345], ["H", 0.0, 0.8333, 0.345], ["H", 1.0, 0.3333, 0.345], ["Ga", 0.9982, 0.5022, 0.001], ["Ga", 0.169, 0.8381, 0.0026], ["Ga", 0.0046, 0.0054, 0.0001], ["Ga", 0.1631, 0.3283, 0.9972], ["Ga", 0.3315, 0.6699, 0.9989], ["Ga", 0.3344, 0.1721, 0.9999], ["Ga", 0.5052, 0.5051, 0.9991], ["Ga", 0.6676, 0.8375, 0.9986], ["Ga", 0.5007, 0.0032, 0.0025], ["Ga", 0.6662, 0.3344, 0.0004], ["Ga", 0.8355, 0.6725, 0.001], ["Ga", 0.8378, 0.1689, 0.0011], ["N", 0.1659, 0.668, 0.0143], ["N", 0.3343, 0.0061, 0.0148], ["N", 0.1694, 0.1706, 0.0145], ["N", 0.3334, 0.5012, 0.0107], ["N", 0.4993, 0.8324, 0.0138], ["N", 0.503, 0.3386, 0.014], ["N", 0.668, 0.6709, 0.0138], ["N", 0.8349, 0.0, 0.0139], ["N", 0.6695, 0.1706, 0.0141], ["N", 0.8318, 0.5027, 0.0136], ["N", 0.0015, 0.8357, 0.0149], ["N", 0.0036, 0.3386, 0.014], ["Ga", 0.1667, 0.6666, 0.0562], ["Ga", 0.3334, 0.0015, 0.0564], ["Ga", 0.1671, 0.1674, 0.0558], ["Ga", 0.3328, 0.4995, 0.0545], ["Ga", 0.5001, 0.8325, 0.0557], ["Ga", 0.5003, 0.3341, 0.0558], ["Ga", 0.6666, 0.6674, 0.0557], ["Ga", 0.8334, 0.9993, 0.0557], ["Ga", 0.6675, 0.1676, 0.0561], ["Ga", 0.833, 0.5004, 0.0559], ["Ga", 1.0, 0.834, 0.0564], ["Ga", 0.0013, 0.334, 0.0557], ["N", 0.0, 0.5, 0.0698], ["N", 0.1667, 0.8333, 0.0698], ["N", 0.0, 0.0, 0.0698], ["N", 0.1667, 0.3333, 0.0698], ["N", 0.3333, 0.6667, 0.0698], ["N", 0.3333, 0.1667, 0.0698], ["N", 0.5, 0.5, 0.0698], ["N", 0.6667, 0.8333, 0.0698], ["N", 0.5, 0.0, 0.0698], ["N", 0.6667, 0.3333, 0.0698], ["N", 0.8333, 0.6667, 0.0698], ["N", 0.8333, 0.1667, 0.0698], ["Ga", 0.0, 0.5, 0.1119], ["Ga", 0.1667, 0.8333, 0.1119], ["Ga", 0.0, 0.0, 0.1119], ["Ga", 0.1667, 0.3333, 0.1119], ["Ga", 0.3333, 0.6667, 0.1119], ["Ga", 0.3333, 0.1667, 0.1119], ["Ga", 0.5, 0.5, 0.1119], ["Ga", 0.6667, 0.8333, 0.1119], ["Ga", 0.5, 0.0, 0.1119], ["Ga", 0.6667, 0.3333, 0.1119], ["Ga", 0.8333, 0.6667, 0.1119], ["Ga", 0.8333, 0.1667, 0.1119], ["N", 0.1667, 0.6667, 0.1257], ["N", 0.3333, 1.0, 0.1257], ["N", 0.1667, 0.1667, 0.1257], ["N", 0.3333, 0.5, 0.1257], ["N", 0.5, 0.8333, 0.1257], ["N", 0.5, 0.3333, 0.1257], ["N", 0.6667, 0.6667, 0.1257], ["N", 0.8333, 1.0, 0.1257], ["N", 0.6667, 0.1667, 0.1257], ["N", 0.8333, 0.5, 0.1257], ["N", 0.0, 0.8333, 0.1257], ["N", 1.0, 0.3333, 0.1257], ["Ga", 0.1667, 0.6667, 0.1679], ["Ga", 0.3333, 1.0, 0.1679], ["Ga", 0.1667, 0.1667, 0.1679], ["Ga", 0.3333, 0.5, 0.1679], ["Ga", 0.5, 0.8333, 0.1679], ["Ga", 0.5, 0.3333, 0.1679], ["Ga", 0.6667, 0.6667, 0.1679], ["Ga", 0.8333, 1.0, 0.1679], ["Ga", 0.6667, 0.1667, 0.1679], ["Ga", 0.8333, 0.5, 0.1679], ["Ga", 0.0, 0.8333, 0.1679], ["Ga", 1.0, 0.3333, 0.1679], ["N", 0.0, 0.5, 0.1817], ["N", 0.1667, 0.8333, 0.1817], ["N", 0.0, 0.0, 0.1817], ["N", 0.1667, 0.3333, 0.1817], ["N", 0.3333, 0.6667, 0.1817], ["N", 0.3333, 0.1667, 0.1817], ["N", 0.5, 0.5, 0.1817], ["N", 0.6667, 0.8333, 0.1817], ["N", 0.5, 0.0, 0.1817], ["N", 0.6667, 0.3333, 0.1817], ["N", 0.8333, 0.6667, 0.1817], ["N", 0.8333, 0.1667, 0.1817], ["Ga", 0.0, 0.5, 0.2239], ["Ga", 0.1667, 0.8333, 0.2239], ["Ga", 0.0, 0.0, 0.2239], ["Ga", 0.1667, 0.3333, 0.2239], ["Ga", 0.3333, 0.6667, 0.2239], ["Ga", 0.3333, 0.1667, 0.2239], ["Ga", 0.5, 0.5, 0.2239], ["Ga", 0.6667, 0.8333, 0.2239], ["Ga", 0.5, 0.0, 0.2239], ["Ga", 0.6667, 0.3333, 0.2239], ["Ga", 0.8333, 0.6667, 0.2239], ["Ga", 0.8333, 0.1667, 0.2239], ["N", 0.1667, 0.6667, 0.2377], ["N", 0.3333, 1.0, 0.2377], ["N", 0.1667, 0.1667, 0.2377], ["N", 0.3333, 0.5, 0.2377], ["N", 0.5, 0.8333, 0.2377], ["N", 0.5, 0.3333, 0.2377], ["N", 0.6667, 0.6667, 0.2377], ["N", 0.8333, 1.0, 0.2377], ["N", 0.6667, 0.1667, 0.2377], ["N", 0.8333, 0.5, 0.2377], ["N", 0.0, 0.8333, 0.2377], ["N", 1.0, 0.3333, 0.2377], ["H", 0.3333, 1.0, 0.2597], ["H", 0.1667, 0.1667, 0.2597], ["H", 0.3333, 0.5, 0.2597], ["H", 0.5, 0.8333, 0.2597], ["H", 0.6667, 0.6667, 0.2597], ["H", 0.6667, 0.1667, 0.2597], ["H", 0.8333, 0.5, 0.2597], ["H", 0.0, 0.8333, 0.2597], ["H", 1.0, 0.3333, 0.2597], ["O", 0.9248, 0.0072, 0.7999], ["O", 0.7658, 0.2227, 0.7387], ["O", 0.261, 0.9931, 0.8761], ["O", 0.3604, 0.2134, 0.9612], ["Al", 0.6862, 0.6894, 0.9445], ["Al", 0.0169, 0.8417, 0.9477], ["Al", 0.1411, 0.5867, 0.9384], ["O", 0.7735, 0.7279, 0.7417], ["Al", 0.0044, 0.6217, 0.7648], ["Al", 0.6995, 0.9922, 0.6587], ["Al", 0.5938, 0.6364, 0.7478], ["O", 0.5685, 0.7422, 0.7212], ["Al", 0.8107, 0.4811, 0.6616], ["Al", 0.5089, 0.2723, 0.8052], ["Al", 0.7555, 0.86, 0.7172], ["O", 0.4108, 0.9045, 0.9136], ["O", 0.3128, 0.9488, 0.7958], ["Al", 0.2601, 0.4057, 0.8416], ["O", 0.7714, 0.7146, 0.831], ["O", 0.854, 0.0102, 0.7393], ["Al", 0.4197, 0.9936, 0.8829], ["O", 0.0677, 0.7462, 0.7331], ["O", 0.3718, 0.0162, 0.7386], ["Al", 0.3915, 0.7041, 0.7151], ["Al", 0.4358, 0.4624, 0.7886], ["Al", 0.8575, 0.3005, 0.8271], ["Pr", 0.0121, 0.4865, 0.88], ["O", 0.4428, 0.896, 0.8551], ["O", 0.4563, 0.3134, 0.9087], ["O", 0.118, 0.298, 0.817], ["Al", 0.3441, 0.8191, 0.6583], ["O", 0.146, 0.0215, 0.8238], ["O", 0.2396, 0.5467, 0.8544], ["Al", 0.8208, 0.4116, 0.9383], ["O", 0.8489, 0.7073, 0.9607], ["O", 0.5655, 0.299, 0.7163], ["Al", 0.9871, 0.2741, 0.9367], ["O", 0.114, 0.441, 0.9198], ["O", 0.3352, 0.735, 0.7478], ["O", 0.0617, 0.8972, 0.9126], ["Al", 0.9445, 0.3137, 0.6651], ["Al", 0.1482, 0.9253, 0.7927], ["O", 0.0904, 0.5317, 0.7761], ["O", 0.9049, 0.4784, 0.8326], ["Al", 0.5472, 0.8213, 0.795], ["Al", 0.2395, 0.8781, 0.7192], ["O", 0.5651, 0.1588, 0.8872], ["Al", 0.9767, 0.6625, 0.8325], ["O", 0.3134, 0.5526, 0.6954], ["O", 0.9757, 0.1465, 0.9107], ["O", 0.13, 0.2871, 0.9591], ["O", 0.8125, 0.5461, 0.6958], ["O", 0.844, 0.1686, 0.9625], ["Al", 0.8137, 0.8868, 0.8273], ["O", 0.1143, 0.9987, 0.7623], ["O", 0.3686, 0.7348, 0.807], ["O", 0.9394, 0.7012, 0.869], ["O", 0.3267, 0.1396, 0.6443], ["O", 0.3588, 0.2659, 0.79], ["Al", 0.3047, 0.5056, 0.6602], ["Al", 0.9901, 0.0533, 0.7642], ["Al", 0.8792, 0.6791, 0.7215], ["O", 0.9824, 0.2517, 0.6957], ["Al", 0.3308, 0.8587, 0.9466], ["O", 0.3404, 0.8203, 0.6956], ["O", 0.6539, 0.3613, 0.6425], ["O", 0.2129, 0.852, 0.6436], ["O", 0.4823, 0.9883, 0.9639], ["O", 0.4552, 0.2242, 0.8429], ["O", 0.2134, 0.2328, 0.8589], ["O", 0.8385, 0.656, 0.6431], ["O", 0.4775, 0.4608, 0.7502], ["Al", 0.444, 0.0089, 0.7712], ["O", 0.1712, 0.8424, 0.962], ["O", 0.6499, 0.4784, 0.8652], ["Al", 0.0872, 0.3529, 0.7818], ["O", 0.5513, 0.5179, 0.9589], ["O", 0.4363, 0.4938, 0.8293], ["O", 0.6864, 0.1573, 0.8267], ["O", 0.9277, 0.0154, 0.8531], ["O", 0.1376, 0.3721, 0.6452], ["Al", 0.183, 0.9889, 0.6588], ["Pr", 0.5243, 0.1844, 0.6767], ["Al", 0.0591, 0.1229, 0.8274], ["O", 0.6613, 0.8237, 0.9589], ["Al", 0.8475, 0.1455, 0.718], ["O", 0.8916, 0.271, 0.791], ["O", 0.7842, 0.316, 0.6842], ["O", 0.0387, 0.9972, 0.9621], ["Al", 0.7538, 0.3767, 0.7207], ["O", 0.9522, 0.4651, 0.6448], ["O", 0.6101, 0.4539, 0.8025], ["Al", 0.5449, 0.3019, 0.8776], ["O", 0.5664, 0.1923, 0.78], ["O", 0.5568, 0.6792, 0.7819], ["O", 0.589, 0.977, 0.7754], ["Pr", 0.6644, 0.0395, 0.9286], ["O", 0.8634, 0.8188, 0.6945], ["O", 0.8471, 0.5186, 0.7468], ["Al", 0.5109, 0.3487, 0.9446], ["O", 0.0887, 0.2317, 0.7574], ["Al", 0.3049, 0.7244, 0.8425], ["Al", 0.7781, 0.6122, 0.8886], ["Pr", 0.1834, 0.1499, 0.9237], ["O", 0.2224, 0.9932, 0.6945], ["O", 0.7116, 0.0161, 0.8802], ["O", 0.933, 0.2691, 0.8579], ["Al", 0.1096, 0.8112, 0.8862], ["O", 0.843, 0.2891, 0.9188], ["O", 0.8249, 0.1545, 0.6431], ["O", 0.6634, 0.3433, 0.9589], ["O", 0.0224, 0.7346, 0.7962], ["O", 0.7242, 0.9928, 0.6952], ["Al", 0.8536, 0.8116, 0.6578], ["O", 0.7096, 0.6942, 0.9083], ["O", 0.7225, 0.8543, 0.6438], ["Pr", 0.3265, 0.2205, 0.7419], ["O", 0.5227, 0.9665, 0.647], ["O", 0.2801, 0.4747, 0.7813], ["O", 0.0177, 0.9553, 0.6442], ["Al", 0.2753, 0.1159, 0.8493], ["O", 0.2947, 0.6873, 0.9593], ["O", 0.8229, 0.5121, 0.9102], ["O", 0.6547, 0.8885, 0.8256], ["O", 0.9814, 0.5055, 0.9604], ["O", 0.1509, 0.7315, 0.8504], ["O", 0.1378, 0.698, 0.9112], ["Al", 0.718, 0.1701, 0.7764], ["Al", 0.6206, 0.5496, 0.8329], ["Al", 0.2752, 0.6272, 0.7772], ["O", 0.4352, 0.4821, 0.6444], ["Al", 0.626, 0.0054, 0.8475], ["Al", 0.8936, 0.1172, 0.8774], ["O", 0.3299, 0.6695, 0.6425]]}, "definitions": "The barrier for holes is the channel's valence edge less the insulator's, and that for electrons is the insulator's conduction edge less the channel's. By our own rule, the glass's valence edge passes over one filled level for every 20 anions, which in oxides usually puts it 0.2 to 0.7 eV under the highest, and with nitrogen can put it further. Its conduction edge passes over up to as many empty levels that are spread over fewer than ten atoms.", "run_times": ["r²SCAN and HSE06 on the channel's crystal in our DFT code (4 atoms): 11 s on 16 vCPUs (Intel Xeon).", "melt, quench and vibrations of the glass with PET-MAD, 6 runs (120 atoms): 2,309 to 3,077 s each on 4 vCPUs (AMD EPYC).", "r²SCAN relaxation of the glass in our DFT code, 6 runs (120 atoms): 86 to 641 s each on 16 vCPUs (AMD EPYC, Intel Xeon).", "levels of the glass in our DFT code, once with HSE06 and twice with dielectric-dependent PBE0, 6 runs (120 atoms): 146 to 392 s each on 16 vCPUs (AMD EPYC, Intel Xeon).", "melt and quench of the insulator on the channel with PET-MAD, 10 runs (302 atoms): 837 to 2,326 s each on 16 vCPUs (AMD EPYC, Intel Xeon).", "r²SCAN relaxation of the stack in our DFT code, 10 runs (392 atoms): 402 to 1,560 s each on 16 vCPUs (AMD EPYC, Intel Xeon)."]}